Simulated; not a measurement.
{"material": "amorphous Zr₀.₉Zn₀.₁O₁.₃₈N₀.₃₅ on Si", "family": "amorphous insulators on silicon, germanium and other cubic channels", "design": {"channel": "Si", "host": "Zr", "guest": "Zn", "share": 0.1, "nitrogen": 0.2}, "what": "one periodic stack of amorphous Zr₀.₉Zn₀.₁O₁.₃₈N₀.₃₅ and Si(001), with two interfaces", "formula": "Zn4Zr38N18O69Si88", "method": "A stack is periodic, with two abrupt interfaces on Si(001), and has no native oxide, interlayer, hydrogen or fixed charge. The insulator has just enough extra anions to take the electrons of the faces' cut bonds. The insulator was melted and quenched between the faces by the learned potential PET-MAD, with every mass set to 25 u, under restraints that keep the channel whole, its back bonds free of anions, the anions apart and the film unpolarised. Then r²SCAN relaxed it for up to about eight steps at one k-point, with the channel's inner planes held, and lined up the two sides by the potentials at their atoms. The insulator's edges are medians over 6 cells of the glass alone, which PET-MAD quenched and r²SCAN relaxed. They are from PBE0 with 1/ε∞ of exact exchange, in one snapshot of PET-MAD's zero-point and 300 K vibrations. The channel's edges are HSE06's at r²SCAN's lattice, with the valence edge raised as spin–orbit coupling raises r²SCAN's. The code is our DFT code, but for the channel's lattice and spin–orbit shift and the glass's ε∞, which are VASP's.", "check_against_measurements": {"summary": "This method failed its check, against internal photoemission from one group on 12 channels and photoemission from seven groups on silicon. Between channels, a change in the insulator's conduction edge over the channel's valence edge was 0.68 eV off (root mean square), where 0.5 was allowed and predicting no change gives 0.70. A change of insulator was 0.69 eV off for electrons, against 0.64, and 0.87 for holes, against 0.92. Without silica, both were about twice as far off as predicting no change. Against internal photoemission, the conduction edges of insulators other than silica lay 0.5 eV too low on silicon, on average, and 0.5 eV too high on germanium. Barriers for holes were 0.7 eV too high on average, and Al₂O₃'s and HfO₂'s on silicon 0.9 to 2.3 eV too high. Nine of the alloy channels weren't compared, SiGe among them. The channel's gap, which the barrier for electrons subtracts, is unchecked, as are the density, the permittivity and the bonds.", "properties": {}}, "caveats": ["The potential feels no long-range field, and it sets where the ions near the interface end up, and so the interface's dipole. Melting eight pairs again in r²SCAN moved their mean barriers by up to 0.7 eV, and the standard errors leave that out.", "A stack has a gap if r²SCAN gives it over 0.3 eV at its one k-point. The others are averaged in, and the mean is unsound if they are the majority.", "By our own rule, a cell is partly crystallised if its cations' strongest Bragg peak is over half a perfect crystal's. Glassy ones have 0.15 to 0.4 of it, and some lie between.", "The hybrid's gaps of these glasses can miss those of real films by about 2 eV either way. Silica's is 9.9 eV against a measured 8.9 (Afanas'ev and Stesmans, 2000)."], "why_null": "On silicon, melts by this potential put the conduction edges of Al₂O₃, AlN and ZrO₂ 0.9 to 1.7 eV below those from internal photoemission, so such melts' barriers are left null where the cations are mostly Al or mostly Zr.", "against_photoemission": "This very pair wasn't compared. In the check's ZrO₂ on Si, the insulator's conduction edge over the channel's valence edge is 0.57 eV below the median of 3 series of measurements (whose values span 1.0 eV), and the barrier for holes is 0.30 eV above the median of 3 series of measurements (whose values span 0.6 eV). Nitrogen moves the valence edge, and this design may miss by another amount.", "this_stack": {"electron_barrier_ev": null, "hole_barrier_ev": null, "r2scan_gap_at_one_k_point_ev": 1.19}, "mean_of_all_stacks": {"electron_barrier_ev": null, "hole_barrier_ev": null, "percent_with_a_gap": 100.0}, "partly_crystallised": false, "strongest_bragg_peak_of_the_cations": 0.204, "mean_atom_of_the_channel_faces": {"bonds_to_insulator_anions": 2.0, "bonds_to_insulator_cations": 0.0, "bonds_along_the_face": 0.0, "share_with_under_four_bonds": 0.0}, "largest_force_left_ev_angstrom": 0.078, "quench_ps": 13.8, "structure_from_learned_potential": {"lattice_angstrom": [[10.88, 0.0, 0.0], [0.0, 10.88, 0.0], [0.0, 0.0, 30.078]], "sites_fractional": [["Si", 0.0493, 0.982, 0.4613], ["Si", 0.216, 0.2247, 0.4513], ["Si", 0.0334, 0.5606, 0.4596], ["Si", 0.2543, 0.7283, 0.4397], ["Si", 0.4357, 0.9578, 0.4494], ["Si", 0.77, 0.2532, 0.4575], ["Si", 0.5352, 0.5214, 0.4505], ["Si", 0.7309, 0.7312, 0.454], ["Si", 0.1079, 0.3803, 0.4135], ["Si", 0.3633, 0.1227, 0.4038], ["Si", 0.1288, 0.8658, 0.402], ["Si", 0.3895, 0.6093, 0.4012], ["Si", 0.6466, 0.3761, 0.4076], ["Si", 0.8877, 0.1078, 0.4167], ["Si", 0.6145, 0.8719, 0.4111], ["Si", 0.8781, 0.6326, 0.4081], ["Si", 0.9949, 0.2453, 0.3658], ["Si", 0.2462, 0.9981, 0.3584], ["Si", 0.9956, 0.75, 0.3597], ["Si", 0.2434, 0.4906, 0.3631], ["Si", 0.5044, 0.2523, 0.3635], ["Si", 0.7487, 0.0001, 0.3668], ["Si", 0.502, 0.751, 0.3604], ["Si", 0.7584, 0.5048, 0.3612], ["Si", 0.125, 0.125, 0.3165], ["Si", 0.375, 0.375, 0.3165], ["Si", 0.125, 0.625, 0.3165], ["Si", 0.375, 0.875, 0.3165], ["Si", 0.625, 0.125, 0.3165], ["Si", 0.875, 0.375, 0.3165], ["Si", 0.625, 0.625, 0.3165], ["Si", 0.875, 0.875, 0.3165], ["Si", 0.0, 0.0, 0.2713], ["Si", 0.25, 0.25, 0.2713], ["Si", 0.0, 0.5, 0.2713], ["Si", 0.25, 0.75, 0.2713], ["Si", 0.5, 0.0, 0.2713], ["Si", 0.75, 0.25, 0.2713], ["Si", 0.5, 0.5, 0.2713], ["Si", 0.75, 0.75, 0.2713], ["Si", 0.125, 0.375, 0.2261], ["Si", 0.375, 0.125, 0.2261], ["Si", 0.125, 0.875, 0.2261], ["Si", 0.375, 0.625, 0.2261], ["Si", 0.625, 0.375, 0.2261], ["Si", 0.875, 0.125, 0.2261], ["Si", 0.625, 0.875, 0.2261], ["Si", 0.875, 0.625, 0.2261], ["Si", 0.0, 0.25, 0.1809], ["Si", 0.25, 0.0, 0.1809], ["Si", 0.0, 0.75, 0.1809], ["Si", 0.25, 0.5, 0.1809], ["Si", 0.5, 0.25, 0.1809], ["Si", 0.75, 0.0, 0.1809], ["Si", 0.5, 0.75, 0.1809], ["Si", 0.75, 0.5, 0.1809], ["Si", 0.125, 0.125, 0.1356], ["Si", 0.375, 0.375, 0.1356], ["Si", 0.125, 0.625, 0.1356], ["Si", 0.375, 0.875, 0.1356], ["Si", 0.625, 0.125, 0.1356], ["Si", 0.875, 0.375, 0.1356], ["Si", 0.625, 0.625, 0.1356], ["Si", 0.875, 0.875, 0.1356], ["Si", 0.9979, 0.0041, 0.0911], ["Si", 0.2518, 0.2505, 0.0875], ["Si", 0.0025, 0.4989, 0.0862], ["Si", 0.2507, 0.7476, 0.0903], ["Si", 0.4992, 0.0, 0.0887], ["Si", 0.7491, 0.2511, 0.0886], ["Si", 0.5042, 0.4933, 0.0911], ["Si", 0.7545, 0.7436, 0.0907], ["Si", 0.1339, 0.3786, 0.0384], ["Si", 0.3769, 0.1231, 0.0401], ["Si", 0.1233, 0.8766, 0.0478], ["Si", 0.3772, 0.6156, 0.048], ["Si", 0.6245, 0.3731, 0.0415], ["Si", 0.8727, 0.1251, 0.0432], ["Si", 0.6242, 0.8648, 0.0476], ["Si", 0.876, 0.6257, 0.0401], ["Si", 0.0225, 0.2259, 0.9979], ["Si", 0.2243, 0.0129, 0.9995], ["Si", 0.9838, 0.7823, 0.999], ["Si", 0.2906, 0.4863, 0.9936], ["Si", 0.4856, 0.2629, 0.993], ["Si", 0.7649, 0.9691, 0.0033], ["Si", 0.5112, 0.7246, 0.003], ["Si", 0.7223, 0.5244, 0.996], ["N", 0.1729, 0.6321, 0.4756], ["O", 0.9262, 0.8735, 0.8466], ["N", 0.5147, 0.2172, 0.5522], ["Zr", 0.4765, 0.0138, 0.5607], ["O", 0.3942, 0.7061, 0.8785], ["O", 0.5869, 0.595, 0.6267], ["O", 0.7678, 0.8315, 0.7677], ["O", 0.4453, 0.9678, 0.8739], ["Zr", 0.7621, 0.5491, 0.6457], ["O", 0.6541, 0.8454, 0.8988], ["O", 0.7059, 0.6407, 0.7093], ["O", 0.5866, 0.3105, 0.6535], ["Zr", 0.8115, 0.3155, 0.9096], ["O", 0.6774, 0.0164, 0.9636], ["Zr", 0.9968, 0.4253, 0.7084], ["Zr", 0.2593, 0.8941, 0.7297], ["O", 0.8565, 0.8779, 0.5819], ["O", 0.4326, 0.7709, 0.9583], ["N", 0.8165, 0.3919, 0.682], ["O", 0.3453, 0.9772, 0.7851], ["O", 0.1843, 0.4673, 0.7414], ["N", 0.6817, 0.6348, 0.8567], ["O", 0.9261, 0.115, 0.6546], ["O", 0.8898, 0.6022, 0.594], ["O", 0.4121, 0.1927, 0.8513], ["Zr", 0.3979, 0.3185, 0.9054], ["O", 0.2715, 0.6946, 0.6356], ["Zr", 0.6032, 0.7852, 0.7313], ["O", 0.7623, 0.1466, 0.8939], ["O", 0.6919, 0.3642, 0.8581], ["O", 0.7468, 0.4059, 0.5937], ["Zr", 0.9647, 0.7949, 0.7298], ["O", 0.9851, 0.2708, 0.9463], ["O", 0.5655, 0.9832, 0.7441], ["O", 0.44, 0.0472, 0.4936], ["O", 0.1471, 0.9949, 0.6839], ["O", 0.9483, 0.6053, 0.694], ["Zr", 0.4848, 0.243, 0.4909], ["Zr", 0.2843, 0.4843, 0.5242], ["N", 0.6515, 0.2066, 0.7854], ["Zr", 0.6227, 0.0366, 0.9019], ["O", 0.1102, 0.4737, 0.6498], ["O", 0.9486, 0.5682, 0.5059], ["Zn", 0.7238, 0.889, 0.5363], ["O", 0.2597, 0.9526, 0.9498], ["O", 0.465, 0.4851, 0.8812], ["O", 0.1033, 0.728, 0.5759], ["Zr", 0.2604, 0.0484, 0.6323], ["O", 0.776, 0.4511, 0.953], ["Zr", 0.8253, 0.3057, 0.8061], ["O", 0.1133, 0.1093, 0.9879], ["N", 0.9382, 0.3337, 0.8608], ["Zr", 0.6242, 0.309, 0.7253], ["O", 0.9566, 0.3059, 0.5978], ["Zr", 0.3056, 0.6101, 0.7437], ["O", 0.1697, 0.1568, 0.5906], ["O", 0.3588, 0.6569, 0.5416], ["Zr", 0.7456, 0.8145, 0.837], ["Zr", 0.7459, 0.0438, 0.764], ["O", 0.1572, 0.7298, 0.7109], ["O", 0.8737, 0.8778, 0.9837], ["Zr", 0.565, 0.0426, 0.676], ["O", 0.8743, 0.9593, 0.7138], ["Zr", 0.2347, 0.8083, 0.5396], ["O", 0.448, 0.0978, 0.6231], ["Zr", 0.2873, 0.3303, 0.7116], ["O", 0.9247, 0.4256, 0.7688], ["Zn", 0.53, 0.7084, 0.5247], ["O", 0.6976, 0.0754, 0.6182], ["O", 0.9594, 0.6814, 0.7852], ["Zr", 0.0808, 0.7705, 0.8278], ["Zr", 0.2393, 0.753, 0.9295], ["O", 0.8368, 0.3298, 0.4979], ["Zr", 0.0118, 0.0908, 0.7191], ["N", 0.3896, 0.3775, 0.973], ["O", 0.0724, 0.7586, 0.956], ["O", 0.6517, 0.1751, 0.4746], ["O", 0.1022, 0.2576, 0.7087], ["O", 0.5504, 0.7688, 0.7984], ["Zr", 0.7874, 0.2476, 0.6374], ["N", 0.6177, 0.63, 0.9755], ["O", 0.6882, 0.4468, 0.7719], ["Zr", 0.3979, 0.8353, 0.8259], ["O", 0.2934, 0.2568, 0.6504], ["Zr", 0.5942, 0.4961, 0.8287], ["O", 0.2117, 0.8765, 0.8685], ["N", 0.7061, 0.1519, 0.7018], ["N", 0.0797, 0.9204, 0.7659], ["O", 0.2355, 0.3942, 0.8696], ["O", 0.1136, 0.4279, 0.5462], ["Zr", 0.0879, 0.6686, 0.6449], ["Zn", 0.8184, 0.5753, 0.7578], ["Zr", 0.8309, 0.9532, 0.6441], ["O", 0.3837, 0.487, 0.6892], ["O", 0.2569, 0.5751, 0.9509], ["N", 0.9116, 0.1441, 0.7782], ["O", 0.4121, 0.521, 0.794], ["Zr", 0.2793, 0.0462, 0.8879], ["O", 0.5236, 0.205, 0.9408], ["Zr", 0.57, 0.6836, 0.9113], ["O", 0.1212, 0.1161, 0.8564], ["Zr", 0.9347, 0.7469, 0.5434], ["O", 0.2868, 0.2919, 0.4931], ["N", 0.3415, 0.4335, 0.5876], ["Zr", 0.3002, 0.5605, 0.8495], ["Zr", 0.1458, 0.3322, 0.6035], ["O", 0.4166, 0.7499, 0.7201], ["O", 0.9673, 0.8125, 0.6574], ["O", 0.3365, 0.8425, 0.4693], ["N", 0.8181, 0.7999, 0.4933], ["Zr", 0.4043, 0.5777, 0.6292], ["O", 0.1371, 0.1049, 0.4687], ["N", 0.3042, 0.9387, 0.5767], ["Zr", 0.4563, 0.2871, 0.6097], ["O", 0.0689, 0.8907, 0.5061], ["O", 0.1463, 0.6484, 0.8739], ["Zn", 0.0042, 0.0293, 0.8174], ["O", 0.3752, 0.9824, 0.6873], ["Zr", 0.4792, 0.1296, 0.7908], ["Zr", 0.894, 0.4267, 0.5525], ["O", 0.2547, 0.2033, 0.9223], ["N", 0.5636, 0.8601, 0.552], ["O", 0.4592, 0.4445, 0.4901], ["N", 0.618, 0.6343, 0.4755], ["N", 0.4352, 0.2425, 0.7388], ["O", 0.6743, 0.9885, 0.8304], ["N", 0.2585, 0.7169, 0.798], ["Zr", 0.096, 0.2779, 0.8879], ["O", 0.6615, 0.8821, 0.6722]]}, "structure_after_r2scan": {"lattice_angstrom": [[10.88, 0.0, 0.0], [0.0, 10.88, 0.0], [0.0, 0.0, 30.078]], "sites_fractional": [["Si", 0.0526, 0.9877, 0.4611], ["Si", 0.2199, 0.2257, 0.452], ["Si", 0.0393, 0.5646, 0.4603], ["Si", 0.26, 0.7315, 0.4407], ["Si", 0.4382, 0.9621, 0.4495], ["Si", 0.7746, 0.2546, 0.4589], ["Si", 0.5392, 0.5243, 0.4507], ["Si", 0.7326, 0.7343, 0.4537], ["Si", 0.1122, 0.3821, 0.4144], ["Si", 0.3635, 0.1233, 0.4035], ["Si", 0.1307, 0.8664, 0.4031], ["Si", 0.3939, 0.6124, 0.4016], ["Si", 0.65, 0.3759, 0.4087], ["Si", 0.8907, 0.1104, 0.4173], ["Si", 0.6159, 0.8742, 0.4113], ["Si", 0.8826, 0.6349, 0.4088], ["Si", 0.9973, 0.2476, 0.3658], ["Si", 0.2463, 0.9979, 0.3583], ["Si", 0.9975, 0.7518, 0.3596], ["Si", 0.2463, 0.4935, 0.3634], ["Si", 0.5065, 0.2534, 0.3637], ["Si", 0.7502, 0.0021, 0.3667], ["Si", 0.5043, 0.7536, 0.3601], ["Si", 0.7606, 0.5058, 0.3617], ["Si", 0.125, 0.125, 0.3165], ["Si", 0.375, 0.375, 0.3165], ["Si", 0.125, 0.625, 0.3165], ["Si", 0.375, 0.875, 0.3165], ["Si", 0.625, 0.125, 0.3165], ["Si", 0.875, 0.375, 0.3165], ["Si", 0.625, 0.625, 0.3165], ["Si", 0.875, 0.875, 0.3165], ["Si", 0.0, 0.0, 0.2713], ["Si", 0.25, 0.25, 0.2713], ["Si", 0.0, 0.5, 0.2713], ["Si", 0.25, 0.75, 0.2713], ["Si", 0.5, 0.0, 0.2713], ["Si", 0.75, 0.25, 0.2713], ["Si", 0.5, 0.5, 0.2713], ["Si", 0.75, 0.75, 0.2713], ["Si", 0.125, 0.375, 0.2261], ["Si", 0.375, 0.125, 0.2261], ["Si", 0.125, 0.875, 0.2261], ["Si", 0.375, 0.625, 0.2261], ["Si", 0.625, 0.375, 0.2261], ["Si", 0.875, 0.125, 0.2261], ["Si", 0.625, 0.875, 0.2261], ["Si", 0.875, 0.625, 0.2261], ["Si", 0.0, 0.25, 0.1809], ["Si", 0.25, 0.0, 0.1809], ["Si", 0.0, 0.75, 0.1809], ["Si", 0.25, 0.5, 0.1809], ["Si", 0.5, 0.25, 0.1809], ["Si", 0.75, 0.0, 0.1809], ["Si", 0.5, 0.75, 0.1809], ["Si", 0.75, 0.5, 0.1809], ["Si", 0.125, 0.125, 0.1356], ["Si", 0.375, 0.375, 0.1356], ["Si", 0.125, 0.625, 0.1356], ["Si", 0.375, 0.875, 0.1356], ["Si", 0.625, 0.125, 0.1356], ["Si", 0.875, 0.375, 0.1356], ["Si", 0.625, 0.625, 0.1356], ["Si", 0.875, 0.875, 0.1356], ["Si", 0.9933, 0.0074, 0.0915], ["Si", 0.2512, 0.2507, 0.0884], ["Si", 0.0012, 0.4998, 0.0868], ["Si", 0.2494, 0.7484, 0.0913], ["Si", 0.4988, 0.0009, 0.0895], ["Si", 0.7496, 0.252, 0.0885], ["Si", 0.5029, 0.4945, 0.0918], ["Si", 0.7515, 0.7466, 0.0906], ["Si", 0.1329, 0.3783, 0.0397], ["Si", 0.376, 0.1236, 0.0414], ["Si", 0.1147, 0.8736, 0.0508], ["Si", 0.3746, 0.6167, 0.0492], ["Si", 0.6241, 0.376, 0.0425], ["Si", 0.8707, 0.1271, 0.0413], ["Si", 0.6203, 0.8679, 0.047], ["Si", 0.8727, 0.626, 0.0411], ["Si", 0.0261, 0.2279, 0.9978], ["Si", 0.2179, 0.0099, 0.0058], ["Si", 0.9773, 0.7824, 0.0004], ["Si", 0.2883, 0.4853, 0.996], ["Si", 0.4833, 0.2689, 0.9956], ["Si", 0.7591, 0.9722, 0.0018], ["Si", 0.5084, 0.7234, 0.0039], ["Si", 0.7199, 0.5279, 0.9969], ["N", 0.1797, 0.6354, 0.4773], ["O", 0.9193, 0.883, 0.8459], ["N", 0.5166, 0.2266, 0.5512], ["Zr", 0.4782, 0.0228, 0.5605], ["O", 0.3902, 0.7196, 0.879], ["O", 0.5864, 0.597, 0.6235], ["O", 0.7661, 0.8589, 0.7688], ["O", 0.4191, 0.9983, 0.8792], ["Zr", 0.7621, 0.5661, 0.6429], ["O", 0.6255, 0.8649, 0.8959], ["O", 0.7107, 0.6678, 0.7058], ["O", 0.5918, 0.3033, 0.6558], ["Zr", 0.8224, 0.3287, 0.9093], ["O", 0.673, 0.0184, 0.9618], ["Zr", 0.009, 0.4475, 0.706], ["Zr", 0.2737, 0.9161, 0.7328], ["O", 0.855, 0.8891, 0.582], ["O", 0.4249, 0.7642, 0.96], ["N", 0.8198, 0.4142, 0.6818], ["O", 0.3579, 0.0005, 0.787], ["O", 0.1968, 0.4868, 0.7401], ["N", 0.6822, 0.6564, 0.8568], ["O", 0.9351, 0.1305, 0.6525], ["O", 0.8851, 0.6153, 0.5917], ["O", 0.4859, 0.2241, 0.8562], ["Zr", 0.4109, 0.3324, 0.9051], ["O", 0.28, 0.7196, 0.635], ["Zr", 0.6101, 0.8126, 0.7308], ["O", 0.7597, 0.1649, 0.8978], ["O", 0.7164, 0.3901, 0.8568], ["O", 0.7472, 0.4137, 0.5931], ["Zr", 0.9837, 0.8149, 0.7285], ["O", 0.9958, 0.2809, 0.9466], ["O", 0.578, 0.0115, 0.7435], ["O", 0.4441, 0.0525, 0.4933], ["O", 0.1557, 0.0143, 0.6881], ["O", 0.9607, 0.6267, 0.6934], ["Zr", 0.4928, 0.2497, 0.4893], ["Zr", 0.2851, 0.4872, 0.5216], ["N", 0.6751, 0.2315, 0.7843], ["Zr", 0.6095, 0.0656, 0.9018], ["O", 0.1192, 0.4963, 0.6476], ["O", 0.9535, 0.5776, 0.5063], ["Zn", 0.7221, 0.8987, 0.5362], ["O", 0.2508, 0.9366, 0.9583], ["O", 0.4759, 0.5045, 0.8813], ["O", 0.1065, 0.7383, 0.5752], ["Zr", 0.2681, 0.0646, 0.6338], ["O", 0.778, 0.4539, 0.955], ["Zr", 0.8468, 0.3287, 0.8047], ["O", 0.1185, 0.1114, 0.9862], ["N", 0.9537, 0.3454, 0.8605], ["Zr", 0.6411, 0.3312, 0.7258], ["O", 0.9624, 0.3287, 0.6008], ["Zr", 0.3162, 0.6331, 0.7414], ["O", 0.1643, 0.1689, 0.5957], ["O", 0.3644, 0.6633, 0.546], ["Zr", 0.7324, 0.8386, 0.8376], ["Zr", 0.7613, 0.065, 0.7623], ["O", 0.1686, 0.7522, 0.7103], ["O", 0.8694, 0.879, 0.9844], ["Zr", 0.5739, 0.0763, 0.6762], ["O", 0.8881, 0.9764, 0.7131], ["Zr", 0.2416, 0.8175, 0.5406], ["O", 0.4532, 0.112, 0.6215], ["Zr", 0.3063, 0.3539, 0.7103], ["O", 0.9408, 0.4475, 0.7668], ["Zn", 0.5369, 0.7152, 0.5241], ["O", 0.7074, 0.0959, 0.6182], ["O", 0.9618, 0.6993, 0.7817], ["Zr", 0.0778, 0.7835, 0.8269], ["Zr", 0.2293, 0.7425, 0.9305], ["O", 0.8419, 0.3332, 0.499], ["Zr", 0.0183, 0.1175, 0.715], ["N", 0.393, 0.3846, 0.9748], ["O", 0.0633, 0.7522, 0.9575], ["O", 0.66, 0.1737, 0.4777], ["O", 0.111, 0.2809, 0.7043], ["O", 0.5497, 0.7986, 0.7991], ["Zr", 0.7967, 0.2639, 0.637], ["N", 0.6182, 0.6352, 0.9761], ["O", 0.7016, 0.4735, 0.7708], ["Zr", 0.3986, 0.8588, 0.8298], ["O", 0.3071, 0.2732, 0.6498], ["Zr", 0.6054, 0.5114, 0.828], ["O", 0.1986, 0.8799, 0.872], ["N", 0.728, 0.1704, 0.7028], ["N", 0.0907, 0.9265, 0.7708], ["O", 0.2551, 0.4016, 0.8663], ["O", 0.1171, 0.4308, 0.5443], ["Zr", 0.0979, 0.6898, 0.6438], ["Zn", 0.8267, 0.5977, 0.7524], ["Zr", 0.8362, 0.9682, 0.6433], ["O", 0.3896, 0.5086, 0.6849], ["O", 0.2451, 0.5696, 0.9533], ["N", 0.9282, 0.162, 0.7774], ["O", 0.4231, 0.5395, 0.7914], ["Zr", 0.2525, 0.0387, 0.901], ["O", 0.5269, 0.2141, 0.9452], ["Zr", 0.5656, 0.6927, 0.9113], ["O", 0.1158, 0.1234, 0.8623], ["Zr", 0.9364, 0.7612, 0.542], ["O", 0.2925, 0.2947, 0.493], ["N", 0.3413, 0.4416, 0.5858], ["Zr", 0.3089, 0.5747, 0.8456], ["Zr", 0.1535, 0.3469, 0.6042], ["O", 0.4238, 0.7775, 0.72], ["O", 0.979, 0.8329, 0.6556], ["O", 0.3394, 0.8471, 0.4707], ["N", 0.8145, 0.8053, 0.4942], ["Zr", 0.4039, 0.5979, 0.6208], ["O", 0.1411, 0.1084, 0.4716], ["N", 0.3053, 0.9526, 0.5774], ["Zr", 0.4675, 0.3032, 0.608], ["O", 0.0676, 0.8963, 0.5064], ["O", 0.1503, 0.6508, 0.8716], ["Zn", 0.0119, 0.0419, 0.8171], ["O", 0.3837, 0.0125, 0.69], ["Zr", 0.5046, 0.1501, 0.7939], ["Zr", 0.8973, 0.4377, 0.5518], ["O", 0.2688, 0.2149, 0.9204], ["N", 0.5623, 0.8657, 0.5538], ["O", 0.4624, 0.4493, 0.4904], ["N", 0.6237, 0.6346, 0.4764], ["N", 0.4539, 0.2699, 0.7417], ["O", 0.6554, 0.0181, 0.8307], ["N", 0.2683, 0.7369, 0.7976], ["Zr", 0.11, 0.2941, 0.8881], ["O", 0.6664, 0.9096, 0.6723]]}, "definitions": "The barrier for holes is the channel's valence edge less the insulator's, and that for electrons is the insulator's conduction edge less the channel's. By our own rule, the glass's valence edge passes over one filled level for every 20 anions, which in oxides usually puts it 0.2 to 0.7 eV under the highest, and with nitrogen can put it further. Its conduction edge passes over up to as many empty levels that are spread over fewer than ten atoms.", "run_times": ["r²SCAN and HSE06 on the channel's crystal in our DFT code (8 atoms): 26 s on 16 vCPUs (Intel Xeon).", "melt, quench and vibrations of the glass with PET-MAD, 6 runs (109 atoms): 1,376 to 2,894 s each on 4 vCPUs (AMD EPYC, Intel Xeon).", "r²SCAN relaxation of the glass in our DFT code, 6 runs (109 atoms): 301 to 935 s each on 16 vCPUs (Intel Xeon).", "levels of the glass in our DFT code, once with HSE06 and twice with dielectric-dependent PBE0, 6 runs (109 atoms): 356 to 609 s each on 16 vCPUs (AMD EPYC, Intel Xeon).", "melt and quench of the insulator on the channel with PET-MAD, 10 runs (217 atoms): 584 to 1,209 s each on 16 vCPUs (AMD EPYC, Intel Xeon).", "r²SCAN relaxation of the stack in our DFT code, 10 runs (217 atoms): 123 to 539 s each on 16 vCPUs (Intel Xeon)."]}